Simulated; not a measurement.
{"formula": "Rb2KGaBi2", "space_group": "Ibam", "property": "refractive index and optical absorption", "method": {"name": "r²SCAN with spin–orbit coupling, by independent particles, with the shift that would give HSE06's gap without the coupling, and without excitons, local fields or phonons", "program": "dft"}, "notes": ["Optical spectrum by independent particles, in the DFT code with r²SCAN and spin–orbit coupling, on the structure that r²SCAN+rVV10 relaxed, without excitons, local fields or phonons. Each transition is smeared by 0.1 eV, which limits how well an onset is placed.", "The remaining notes are on the crystal's structure and ground state.", "The ground state's two gaps alone don't show whether spin–orbit coupling has inverted the bands.", "Without spin–orbit coupling, the gap in r²SCAN+rVV10 of a compound of Pb, Bi or Po can be far wider than the real one, as it is in PbTe and Bi₂Te₃.", "With spin–orbit coupling a gap in r²SCAN+rVV10 is usually too narrow, unless the bands are inverted, so it needn't be nearer the real one than the gap without."], "caution": "Some of these results are doubtful; see the notes after them.", "values": {"refractive_index_at_589_nm": null, "onset_of_direct_absorption_at_1_per_μm_eV": null}, "structure": {"cell": {"a": 8.327, "b": 15.658, "c": 7.484}, "sites": [["Rb", "8j", 0.2203, 0.3308, 0], ["K", "4a", 0, 0, 0.25], ["Ga", "4b", 0.5, 0, 0.25], ["Bi", "8j", 0.1879, 0.593, 0]], "relaxed_in": "r²SCAN+rVV10", "starting_structure": "a calculated one from the Alexandria database"}, "ground_state": {"method": "r²SCAN+rVV10", "program": "dft", "energy_above_hull_meV_per_atom": 15, "magnetic_order": "none"}, "notes_on_the_results": {"notes": ["Since the unshifted direct gap with the coupling is so narrow, none of the figures in these notes is given as a value.", "Every transition is moved up by 0.10 eV, which without the coupling would make the least direct gap 0.68 eV, as in HSE06. The coupling narrows r²SCAN's least direct gap by 0.44 eV, to 0.13 eV, which the shift makes 0.23 eV. It narrows r²SCAN's band gap by 0.38 eV, and the same change turns the 0.60 eV in HSE06 into 0.22 eV.", "Averaged over polarisations, absorption reaches 1 per μm (10⁴ cm⁻¹) at 0.23 eV, which is 0.01 eV above the band gap of 0.22 eV, and 10 per μm at 1.10 eV. At 589 nm (2.10 eV) it is 23 per μm.", "All polarisations reach 1 per μm together, at 0.23 eV.", "Up to 7 eV, the mean ε₂, smoothed by 0.1 eV, has peaks of 7.6 at 1.3 eV and 11 at 2.9 eV.", "With the ions held, the mean permittivity is 16.05 in the static limit, for a long-wave index of 4.01 and a birefringence of 0.739. At 589 nm the mean refractive index is 2.92 (2.78 along a, 2.63 along b and 3.30 along c), with a birefringence of 0.669. That photon's energy lies above the direct gap, so the index there is the real part of a complex one, and can change fast with the wavelength. The mean index rises by 0.1582 from 656 to 486 nm, for an Abbe number of 12.1, which doesn't count, since the crystal absorbs at or near those wavelengths.", "Sunlight (AM1.5G) offers 69.0 mA/cm² above the band gap of 0.22 eV, of which a film 500 nm thick on a mirror, with no reflection at its front, absorbs 67.3. With only the radiative loss of a perfect absorber with that gap, the film's efficiency would be 2.0%.", "Without the coupling, by the same functional and shift, absorption would reach 1 per μm at 0.81 eV, which is 0.21 eV above its band gap of 0.60 eV; the spread between polarisations would be 0.25 eV; at 589 nm the absorption would be 27 per μm and the index 3.07; the film's efficiency would be 17.3%.", "With the coupling the unshifted direct gap is under 0.15 eV. In this sum one k-point at so narrow a gap stands for its whole cell of the mesh, or is missed, so the absorption near the edge and the permittivity can be out several times over."], "on_the_method": {"known_error": "Our tests don't cover a spectrum that fails its checks."}}, "run_times": {"this_property": ["r²SCAN single point, 2 runs (12 atoms): 19 s (3×3×3 k-mesh) and 23 s (75 k-points) on 4 vCPUs (Intel Xeon).", "r²SCAN single point with band energies (12 atoms, 48 k-points, bands at 63 k-points): 14 s on 16 vCPUs (Intel Xeon).", "r²SCAN single point with band energies (12 atoms, 48 k-points, bands at 18 k-points): 26 s on 4 vCPUs (Intel Xeon).", "HSE06 single point with band energies (12 atoms, 32 k-points, bands at 7 k-points): 69 s on 32 vCPUs (Intel Xeon).", "r²SCAN+SOC single point with band energies (12 atoms, 32 k-points, with a search for the band edges over many further k-points): 27 s on 16 vCPUs (Intel Xeon).", "r²SCAN+SOC ground state and band symmetries (12 atoms, 4×4×4 k-mesh): 2.3 min on 16 vCPUs (Intel Xeon).", "r²SCAN+SOC single point with independent-particle optics (12 atoms, 135 k-points, 1,080-point k-mesh for the optics, 304 bands): 14 min on 16 vCPUs (Intel Xeon).", "r²SCAN single point with independent-particle optics (12 atoms, 135 k-points, 1,080-point k-mesh for the optics, 152 bands): 3.3 min on 16 vCPUs (Intel Xeon).", "r²SCAN single point with independent-particle optics (12 atoms, 75 k-points, 152 bands, k·p interpolation between the k-points): 2.4 min on 4 vCPUs (Intel Xeon).", "Together these used 6.3 vCPU-hours."]}}